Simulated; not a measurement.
{"formula": "Ba2GeTe2Se2", "space_group": "P2_1/m", "property": "point defect", "of": {"defect": "F on Te's site", "site": ["Te", "2e", 0.6144, 0.25, 0.9112]}, "method": {"name": "HSE06 supercell at one k-point, with the atoms held where r²SCAN+rVV10 left them after a search in PBEsol, and corrected for its size", "program": "VASP 6.6.1, with our DFT code for the band gap and the permittivities, and pydefect 0.10.1 for the correction", "known_error": "Twenty donors' levels were 0.13 eV from measured ones on average, but the eight deeper than 0.1 eV were 0.3 off and the worst 1.2; it binds localised holes less deeply than our study in r²SCAN, by up to 2 eV in the widest gaps."}, "notes": ["Charges from +1 to −1 were calculated, in a supercell of 56 atoms whose images lie 12.3 Å apart. There, at one mean-value k-point, away from Γ, VASP relaxed eleven defect structures with PBEsol, and then, with r²SCAN+rVV10, the best at each charge that the defect held. A relaxation stops, often at its first step in the second functional, once it is predicted to gain under 4 meV more in the first or 8 meV in the second, and that gain is counted. One that runs out of steps may have up to 50 meV left. The size correction (after Kumagai and Oba) uses a static permittivity of 11.3 to 14.1 by axis. Of two sites it is on the one that is lowest at a charge of +1, by 0.02 eV in PBEsol. Its other charges were started only there, and on another site its levels may differ.", "Only the nearest neighbours are listed, so longer bonds may be left out.", "The remaining notes are on the crystal's structure and ground state.", "Without spin–orbit coupling, a narrow gap in r²SCAN+rVV10 of a compound of Sb, Te, Hg or Tl can be too wide as well as too narrow.", "With spin–orbit coupling a gap in r²SCAN+rVV10 is usually too narrow, so it needn't be nearer the real one than the gap without."], "values": {"host_band_gap_eV": 1.55, "stable_charges": [1, -1], "transition_levels": [{"charges": "+1/-1", "above_valence_band_eV": 0.86, "below_conduction_band_eV": 0.69}]}, "structure": {"cell": {"a": 7.429, "b": 7.211, "c": 9.296, "beta": 108.36}, "sites": [["Ba", "2e", 0.219, 0.25, 0.0546], ["Ba", "2e", 0.2292, 0.25, 0.5568], ["Ge", "2e", 0.7856, 0.25, 0.1989], ["Te", "2e", 0.6062, 0.25, 0.3955], ["Te", "2e", 0.6144, 0.25, 0.9112], ["Se", "4f", 0.0039, 0.0041, 0.7458]], "relaxed_in": "r²SCAN+rVV10", "starting_structure": "a calculated one from the Materials Project"}, "ground_state": {"method": "r²SCAN+rVV10", "program": "our DFT code", "energy_above_hull_meV_per_atom": 0, "magnetic_order": "none"}, "notes_on_the_results": {"notes": ["VASP then ran HSE06 on four of the defect's structures and on the perfect cell, with the atoms held. Those are the states that were stable in r²SCAN or might become so, and the hybrid hasn't tested any other charge. The valence-band top is the perfect cell's highest level, moved by r²SCAN's step from its k-point to the true top, and the gap of 1.6 eV is HSE06's by our DFT code. These values leave out spin–orbit coupling, which narrows the ground state's gap by 0.11 eV.", "As the Fermi level rises through the gap, the defect's charge goes from +1 to −1. (+1/−1) lies 0.86 eV above the valence-band top and 0.69 eV below the conduction-band bottom. It takes more than one electron at once (negative U), and there the charge 0 lies 0.19 eV higher.", "Counting from the valence-band top, the study from r²SCAN+rVV10's energies, in the same gap, has (+1/0) at 0.73 eV; (0/−1) at 0.76 eV. That study's energy at a charge of 0 isn't plain r²SCAN's, whose self-interaction tends to spread a carrier. The trapped hole's energy is taken from its orbital, as calculated in the same structure without that carrier.", "At a charge of +1, it has 1 Ge at 1.87 Å and 1 Ba at 2.74 Å, where Te had 1 Ge at 2.57 Å and 2 Ba at 3.59 to 3.62 Å (of which 1 Ba is now 4.39 Å away), and lies 1.2 Å off the site. At a charge of −1, it has 2 Ba at 2.44 to 2.51 Å, where Te had 1 Ge at 2.57 Å and 2 Ba at 3.59 to 3.62 Å (of which 1 Ge is now 3.25 Å away), and lies 1.4 Å off the site.", "With self-interaction taken out, the study in r²SCAN traps a hole 0.76 eV from the valence-band top, at a charge of 0. Methods can differ by half an eV or more on such a carrier, even on one structure."]}, "run_times": {"this_property": ["Our DFT code, r²SCAN single point (14 atoms, 24 k-points): 16 s on 4 vCPUs (AMD EPYC).", "Our DFT code, r²SCAN single point (14 atoms, 90 k-points): 15 s on 16 vCPUs (AMD EPYC).", "Our DFT code, r²SCAN single point with band energies (14 atoms, 24 k-points, bands at 75 k-points): 16 s on 16 vCPUs (AMD EPYC).", "Our DFT code, r²SCAN single point with band energies (14 atoms, 24 k-points, bands at 22 k-points): 26 s on 4 vCPUs (AMD EPYC).", "Our DFT code, HSE06 single point with band energies (14 atoms, 36 k-points, bands at 3 k-points): 3.2 min on 32 vCPUs (AMD EPYC).", "Our DFT code, r²SCAN single point with band energies (14 atoms, 40 k-points, bands at 4 k-points): 19 s on 4 vCPUs (AMD EPYC).", "Our DFT code, r²SCAN DFPT Γ-point phonons, permittivity and Born charges with their ground state (14 atoms, 60 k-points, further k-points of its own for the field's response): 3.7 min on 16 vCPUs (AMD EPYC).", "pydefect, finite-size charge corrections, 16 runs: 2 to 3 s each on 4 vCPUs, summing to 38 s.", "Its runs, timed or not, include those on the perfect crystal, and the semilocal search for the defect's structures."]}}